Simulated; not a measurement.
{"formula": "Bi2(SeO3)3", "space_group": "P2_1/c", "property": "orbital make-up of the electronic states", "method": {"name": "r²SCAN, with Löwdin's projections of the states", "program": "our DFT code", "known_error": "In our tests on 61 crystals, our DFT code and VASP agreed within 0.05 eV on a centre and 1 point on a share nine times in ten, but another choice of orbitals often changes a share by 10 to 60% of itself, and typically moves a centre by 0.1 eV, or by 0.3 for an early metal's d and 0.7 for a metal's p."}, "notes": ["Our DFT code projects the states on free atoms' orbitals, made orthogonal by Löwdin's method, and our own script averages over energy, so counts and shares are approximate.", "A shell's centre is the mean energy of the middle 80% of its filled states, over all its element's atoms, and its marks are the means around their 10% and 90% points. Its count includes its share of the bonds, so a formally empty shell has one too.", "What a shell has below the lowest energy that is counted, as in the 2s bands of N, O and F, is left out, so its count can be short.", "Energies are from the valence-band top, and states are counted down to −12 eV, or −17 for Bi 6s. A shell may have gaps between its marks, so its centre is a mean and needn't be a level. Weight in a distant band can pull a mark far out, and the centre too.", "The shares of the highest filled and the lowest empty state are means over any states that are degenerate with them. Those within 0.3 eV can differ, since a flatter band nearby can outweigh that state.", "The rest of the states lies in shells that aren't named, such as most elements' outer s, or in no orbital, as between the atoms.", "These states are calculated without spin–orbit coupling, which would split Bi 6p and Se 4p.", "The remaining notes are on the crystal's structure and ground state.", "With spin–orbit coupling a gap in r²SCAN is usually too narrow, so it needn't be nearer the real one than the gap without."], "caution": "The crystal's structure or ground state is in some doubt; see the notes after the results.", "values": {"filled_shells": {"Bi 6s": {"electrons_per_atom": 1.9, "centre_eV": -7.95, "lower_mark_eV": -11.2, "upper_mark_eV": -0.8}, "Bi 6p": {"electrons_per_atom": 1.3, "centre_eV": -3.82, "lower_mark_eV": -6.8, "upper_mark_eV": -1.3}, "Se 4p": {"electrons_per_atom": 2.1, "centre_eV": -4.74, "lower_mark_eV": -6.7, "upper_mark_eV": -1.3}, "O 2p": {"electrons_per_atom": 4.9, "centre_eV": -2.67, "lower_mark_eV": -6.5, "upper_mark_eV": -0.7}}, "shares_within_0.3_eV_of_the_valence_band_top_percent": {"O 2p": 74, "Bi 6s": 9, "Se 4p": 7, "Bi 6p": 2, "the rest": 9}, "shares_within_0.3_eV_of_the_conduction_band_bottom_percent": {"Bi 6p": 37, "Se 4p": 30, "O 2p": 15, "the rest": 17}, "shares_of_the_highest_filled_state_percent": {"O 2p": 73, "Bi 6s": 9, "Se 4p": 7, "Bi 6p": 3, "the rest": 9}, "shares_of_the_lowest_empty_state_percent": {"Bi 6p": 40, "Se 4p": 28, "O 2p": 14, "the rest": 18}}, "structure": {"cell": {"a": 13.543, "b": 4.735, "c": 15.402, "beta": 117.67}, "sites": [["Bi", "4e", 0.1534, 0.1377, 0.3439], ["Bi", "4e", 0.3313, 0.1332, 0.6887], ["Se", "4e", 0.0682, 0.7165, 0.1234], ["Se", "4e", 0.3293, 0.6224, 0.5185], ["Se", "4e", 0.4286, 0.5934, 0.8673], ["O", "4e", 0.0452, 0.6505, 0.7181], ["O", "4e", 0.057, 0.0506, 0.4326], ["O", "4e", 0.1567, 0.0551, 0.6827], ["O", "4e", 0.2131, 0.7039, 0.4109], ["O", "4e", 0.288, 0.6789, 0.6061], ["O", "4e", 0.2976, 0.0359, 0.293], ["O", "4e", 0.3179, 0.2377, 0.0102], ["O", "4e", 0.4127, 0.5573, 0.3395], ["O", "4e", 0.4892, 0.0337, 0.3003]], "relaxed_in": "r²SCAN", "starting_structure": "a measured one from the Crystallography Open Database"}, "ground_state": {"method": "r²SCAN", "program": "our DFT code", "energy_above_hull_meV_per_atom": 0, "magnetic_order": "none"}, "notes_on_the_results": {"notes": ["The remaining notes are on the crystal's structure and ground state.", "The ground state's band edges weren't searched for again with spin–orbit coupling, so its gap with that may be too wide.", "Without spin–orbit coupling, a wide gap in r²SCAN of an oxide of Bi is typically within about 10% of the measured edge of absorption."]}, "run_times": {"this_property": ["Our DFT code, r²SCAN single point with density of states (56 atoms, 54 k-points, 240-point k-mesh for the density of states): 5.0 min on 16 vCPUs (AMD EPYC)."]}}